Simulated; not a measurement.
{"formula": "YPtP", "space_group": "P-6m2", "property": "surface energy and work function", "of": {"face": "(1 0 -1 0)", "terminations": ["Y, with Pt at 1.18 Å beneath it as cut", "P, with Pt at 1.18 Å beneath it as cut"]}, "method": {"name": "r²SCAN on a slab", "program": "dft", "known_error": "In our r²SCAN tests, work functions were 0.2 eV too low on average and up to 0.7 (37 faces of 16 crystals), and five elements' mean surface energies within 21% of measurement; compounds' are untested."}, "notes": ["The surface stress is rough: in our test on one face of a metal, it went from 0.8 to 1.9 N/m with the mesh and the thickness.", "The cut breaks 24.9 Y–P (3.07 Å), 12.4 Y–Pt (3.07 Å) and 6.2 Pt–P (2.37 Å) bonds per nm², for the two new faces together.", "The slab's two sides differ, so its energy and stress are their means, and any pair of numbers is in the order of the terminations.", "The slab is bare and stoichiometric. A learned potential (PET-OMat) chose its cut and starting positions, from which r²SCAN relaxed it, with its middle held. A reconstruction may have been missed, and no other thickness was tried.", "The values leave out spin–orbit coupling."], "caution": "Some of these results are doubtful; see the notes after them.", "structure": {"cell": {"a": 4.101, "c": 3.92}, "sites": [["Y", "1a", 0, 0, 0], ["Pt", "1d", "1/3", "2/3", 0.5], ["P", "1f", "2/3", "1/3", 0.5]], "relaxed_in": "r²SCAN", "starting_structure": "a calculated one from the Materials Project", "slab": {"atoms": 12, "thickness_A": 14.2, "surface_cell": {"a": 3.92, "b": 4.1, "gamma": 90.0}}}, "values": {"mean_surface_energy_J_per_m2": 1.81, "work_function_eV": [3.08, 5.65], "mean_tensile_surface_stress_averaged_over_directions_N_per_m": 0.8, "outer_atoms_move_out_from_slab_middle_A": [{"Y": -0.27}, {"P": -0.23}]}, "ground_state": {"method": "r²SCAN", "program": "dft", "energy_above_hull_meV_per_atom": 0, "magnetic_order": "none"}, "notes_on_the_results": {"notes": ["The final run, on a finer mesh than the relaxation's, leaves forces of up to 0.08 eV/Å, so the moves are rough.", "Another cut of this face gives 1.78 J/m², as the mean of its two sides."]}, "run_times": {"this_property": ["The learned potential PET-OMat, first guess at the structure, which DFT may not use (3 atoms): 8 s on 4 vCPUs (AMD EPYC).", "The learned potential PET-OMat, screening and relaxations of candidate slabs, 3 runs (at most 112 atoms): from 25 s (1 face) to 1.7 min (12 faces) on 16 vCPUs (AMD EPYC), summing to 2.6 min.", "r²SCAN relaxation in a fixed cell, 4 runs (cell with vacuum): from 14 s (12 atoms, 90 k-points, 5 steps) to 60 s (24 atoms, 54 k-points, 5 steps) on 16 vCPUs (AMD EPYC), summing to 2.2 min.", "r²SCAN single point, 5 runs: from 14 s (6 atoms, 1,904 k-points) to 68 s (24 atoms, 112 k-points, cell with vacuum) on 16 vCPUs, summing to 2.7 min.", "r²SCAN single point, 2 runs (3 atoms): 43 s (3,724 k-points) and 91 s (4,900 k-points) on 4 vCPUs (AMD EPYC).", "Together these used 2.1 vCPU-hours.", "These runs were for 4 cuts of its faces together."]}}